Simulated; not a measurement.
{"formula": "CsRbSnTeS2", "space_group": "C2/m", "property": "refractive index and optical absorption", "method": {"name": "r²SCAN+rVV10 by independent particles, moved to HSE06's gap, without excitons, local fields, phonons or spin–orbit coupling", "program": "dft", "known_error": "In our tests on 54 crystals with direct gaps over 1.2 eV, it missed the refractive index measured below the gap by 3% on average, while Abbe numbers were about a quarter too high, and absorption near the edge was often only half the measured."}, "notes": ["If p, d or f levels of Te form a band edge, spin–orbit coupling mixes them, which can brighten a weak or forbidden transition, though not one that parity forbids, and can shrink the spread between polarisations.", "The onsets share the error of HSE06's gap. In our tests on 150 semiconductors to which it gave 1 to 4 eV, HSE06 missed the measured gap by 0.3 eV on average, and was up to about 1 eV too narrow in ionic ones.", "Coordinates of k are in the reciprocal axes of the conventional cell.", "The remaining notes are on the crystal's structure and ground state.", "The gap in r²SCAN+rVV10 is typically 20 to 30% too narrow, by our tests."], "caution": "Some of these results are doubtful; see the notes after them.", "structure": {"cell": {"a": 14.398, "b": 7.273, "c": 10.6, "beta": 126.8}, "sites": [["Cs", "4i", 0.2262, 0, 0.8568], ["Rb", "4i", 0.4272, 0, 0.6357], ["Sn", "4i", 0.123, 0, 0.19], ["Te", "4i", 0.1076, 0, 0.4294], ["S", "4g", 0, 0.2496, 0], ["S", "4i", 0.305, 0, 0.2403]], "relaxed_in": "r²SCAN+rVV10", "starting_structure": "a calculated one from the Open Quantum Materials Database"}, "values": {"refractive_index_at_long_wavelengths": 2.1, "electronic_permittivity": 4.39, "refractive_index_at_589_nm": 2.22, "refractive_index_at_589_nm_by_polarisation": {"along b": 2.05, "at 48° from a": 2.19, "at 11° from c": 2.42}, "birefringence_at_long_wavelengths": 0.274, "birefringence_at_589_nm": 0.376, "abbe_number": null, "onset_of_direct_absorption_at_1_per_μm_eV": 2.82, "onset_above_band_gap_eV": 0.27, "onset_of_direct_absorption_at_10_per_μm_eV": 3.42, "direct_absorption_at_589_nm_per_μm": 0, "efficiency_of_an_ideal_solar_cell_0.5_μm_thick_by_direct_absorption_percent": 6.1}, "ground_state": {"method": "r²SCAN+rVV10", "program": "dft", "energy_above_hull_meV_per_atom": 1, "magnetic_order": "none"}, "notes_on_the_results": {"notes": ["Every transition is moved up by 0.56 eV, which makes the least direct gap 2.74 eV, as in HSE06. The band gap in HSE06 is 2.55 eV, and without phonons nothing is absorbed between the two.", "The transition across r²SCAN+rVV10's least direct gap, at a point near k = (0.68, 0, 0.09), is forbidden or nearly so: its Kane energy 2|p|²/m is under 0.01 eV. The first transition at that point whose mean Kane energy is 1 eV or more lies 1.90 eV higher.", "Some polarisation reaches 1 per μm at 2.80 eV, and at 2.95 eV all of them do, a spread of 0.15 eV. The first polarisation lies at 15° from a and the last nearly perpendicular to the ab plane, 66° apart.", "Up to 10 eV, the mean ε₂, smoothed by 0.1 eV, has peaks of 3.8 at 4.1 eV, 5.0 at 5.3 eV, 6.7 at 6.6 eV and 6.8 at 7.4 eV.", "The mean index rises by 0.1284 from 656 to 486 nm, for an Abbe number of 9.5, which doesn't count, since the crystal absorbs at or near those wavelengths.", "Sunlight (AM1.5G) offers 5.6 mA/cm² above the band gap of 2.55 eV, of which a film 500 nm thick on a mirror, with no reflection at its front, absorbs 3.0 by direct transitions. With only the radiative loss of a perfect absorber with that gap, a film's efficiency would be 6.1%.", "Spin–orbit coupling, which is left out, narrows the least direct gap by 0.14 eV, and may move the onsets by as much."]}, "run_times": {"this_property": ["HSE06 single point with band energies (12 atoms, 30 k-points, bands at 6 k-points): 32 s on 16 vCPUs (Intel Xeon).", "r²SCAN+rVV10 single point with independent-particle optics (12 atoms, 45 k-points, 136 bands, k·p interpolation between the k-points): 3.2 min on 4 vCPUs (Intel Xeon).", "r²SCAN+rVV10 single point with independent-particle optics (12 atoms, 45 k-points, 1 k-point for the optics, 26 empty bands): 85 s on 4 vCPUs (Intel Xeon).", "Together these used 27 vCPU-minutes."]}}